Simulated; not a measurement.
{"formula": "Cs3LiCo2Br8", "space_group": "P-3m1", "property": "refractive index and optical absorption", "method": {"name": "r²SCAN+U+rVV10 by independent particles, moved to HSE06's gap, without excitons, local fields, phonons or spin–orbit coupling", "program": "dft", "known_error": "We have no test on magnets, and in our tests on 54 other crystals with direct gaps over 1.2 eV, it missed the refractive index measured below the gap by 3% on average."}, "notes": ["In a magnet one shift for all transitions is crude, and those within an ion's own shell, which colour many such crystals, are missing.", "The onsets share the error of HSE06's gap. In our tests on 44 magnetic insulators of 3d metals, HSE06 missed the measured gap, mostly an edge of absorption, by 0.7 eV on average, and was usually too wide.", "The remaining notes are on the crystal's structure and ground state.", "In our tests on five chlorides and bromides, the gap in r²SCAN with a U was up to 1.5 eV too narrow.", "r²SCAN+U+rVV10 can choose the wrong magnetic order, or give one to a crystal that really has none."], "caution": "Some of these results are doubtful; see the notes after them.", "structure": {"cell": {"a": 7.52, "c": 9.782}, "sites": [["Cs", "1a", 0, 0, 0], ["Cs", "2d", "1/3", "2/3", 0.3682], ["Li", "1b", 0, 0, 0.5], ["Co", "2d", "1/3", "2/3", 0.7745], ["Br", "2d", "1/3", "2/3", 1.0161], ["Br", "6i", 0.1623, 0.8377, 0.6779]], "relaxed_in": "r²SCAN+U+rVV10 (U = 2.3 eV on Co)", "starting_structure": "a calculated one from the Alexandria database"}, "values": {"refractive_index_at_long_wavelengths": 1.74, "electronic_permittivity": 3.03, "refractive_index_at_589_nm": 1.77, "refractive_index_at_589_nm_by_polarisation": {"across c": 1.76, "along c": 1.79}, "birefringence_at_long_wavelengths": 0.026, "birefringence_at_589_nm": 0.028, "abbe_number": 31, "onset_of_direct_absorption_at_1_per_μm_eV": 4.23, "onset_above_band_gap_eV": 0.17, "onset_of_direct_absorption_at_10_per_μm_eV": 4.43, "direct_absorption_at_589_nm_per_μm": 0, "efficiency_of_an_ideal_solar_cell_0.5_μm_thick_by_direct_absorption_percent": 0.0}, "ground_state": {"method": "r²SCAN+U+rVV10", "program": "dft", "energy_above_hull_meV_per_atom": 30, "magnetic_order": "antiferromagnetic"}, "notes_on_the_results": {"notes": ["Every transition is moved up by 0.97 eV, which makes the least direct gap 4.10 eV, as in HSE06. The band gap in HSE06 is 4.06 eV, and without phonons nothing is absorbed between the two.", "The transition across r²SCAN+U+rVV10's least direct gap is forbidden or nearly so: its Kane energy 2|p|²/m is under 0.01 eV. The first transition at that point whose mean Kane energy is 1 eV or more lies 2.26 eV higher.", "Some polarisation reaches 1 per μm at 4.21 eV, and at 4.34 eV all of them do, a spread of 0.13 eV. By axis, it is first reached at 4.22 eV across c and 4.32 eV along c.", "Up to 11 eV, the mean ε₂, smoothed by 0.1 eV, has peaks of 1.0 at 4.5 eV and 4.0 at 9.2 eV.", "The order of its spins splits polarisations that the given structure makes alike, so the spread of the onsets is unsure, and the birefringence may owe something to that order."]}, "run_times": {"this_property": ["HSE06 single point with band energies (28 atoms, 8 k-points, bands at 5 k-points, spin-polarised): 2.0 min on 32 vCPUs (Intel Xeon).", "r²SCAN+U+rVV10 single point with independent-particle optics (28 atoms, 72 k-points, 303 bands, k·p interpolation between the k-points, spin-polarised): 4.7 min on 16 vCPUs (Intel Xeon).", "r²SCAN+U+rVV10 single point with independent-particle optics (28 atoms, 72 k-points, 1 k-point for the optics, 86 empty bands, spin-polarised): 5.0 min on 16 vCPUs (Intel Xeon).", "Together these used 3.6 vCPU-hours."]}}